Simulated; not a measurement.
{"formula": "TlSrSbI6", "space_group": "P312", "property": "Bader charges", "method": {"name": "r²SCAN+rVV10, with Bader's analysis of the density", "program": "our DFT code", "known_error": "In our tests on over 100 crystals, our DFT code's and VASP's mean charges of an element differed by 0.01 e in the median, and by about 0.3 e at most, in perchlorates, where our DFT code's match a calculation with all the electrons."}, "notes": ["A Bader charge is not an oxidation state: in a salt it's usually smaller, and in an alloy it also counts how the atoms share the space.", "Our own script averages the atoms' charges, and gives any maximum of the density on a bond between two like atoms of a non-metal or metalloid to those atoms.", "The values leave out spin–orbit coupling.", "The remaining notes are on the crystal's structure and ground state.", "Without spin–orbit coupling, the gap in r²SCAN+rVV10 of a halide of Tl or Pb is typically about 10% too narrow.", "With spin–orbit coupling a gap in r²SCAN+rVV10 is usually too narrow, so it needn't be nearer the real one than the gap without."], "structure": {"cell": {"a": 8.022, "c": 7.325}, "sites": [["Tl", "1a", 0, 0, 0], ["Sr", "1d", "1/3", "2/3", 0.5], ["Sb", "1f", "2/3", "1/3", 0.5], ["I", "6l", 0.369, 0.0219, 0.7452]], "relaxed_in": "r²SCAN+rVV10", "starting_structure": "a calculated one from the Alexandria database"}, "values": {"mean_charges_e": {"Tl": 0.63, "Sr": 1.54, "Sb": 1.08, "I": -0.54}, "mean_basin_volumes_Å3": {"Tl": 33.5, "Sr": 20.5, "Sb": 23.2, "I": 53.6}}, "ground_state": {"method": "r²SCAN+rVV10", "program": "our DFT code", "energy_above_hull_meV_per_atom": 47, "magnetic_order": "none"}, "notes_on_the_results": {"notes": ["The basins leave out 2% of the cell, where the density is under 0.001 electrons per bohr³."]}, "run_times": {"this_property": ["Our DFT code, r²SCAN+rVV10 single point with Bader charges (9 atoms, 5×5×5 k-mesh): 73 s on 4 vCPUs (Intel Xeon)."]}}